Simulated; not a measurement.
{"formula": "AlN", "space_group": "Fm-3m", "property": "refractive index and optical absorption", "method": {"name": "r²SCAN by independent particles, moved to HSE06's gap, without excitons, local fields, phonons or spin–orbit coupling", "program": "dft", "known_error": "In our tests on 54 crystals with direct gaps over 1.2 eV, it missed the refractive index measured below the gap by 3% on average, while Abbe numbers were about a quarter too high, and absorption near the edge was often only half the measured."}, "notes": ["The onsets share the error of HSE06's gap. In our tests on 19 crystals other than halides to which it gave over 6 eV, HSE06 missed the measured gap, mostly an edge of absorption, by 0.65 eV on average, and was usually too narrow.", "The remaining notes are on the crystal's structure and ground state.", "A real form can lie above another if it is made at high pressure or temperature. DFT can also misrank two forms, as r²SCAN puts rutile above anatase, and hcp Co above bcc.", "The gap in r²SCAN is typically 20 to 30% too narrow, by our tests."], "caution": "The crystal's structure or ground state is in some doubt; see the notes after the results.", "structure": {"cell": {"a": 4.038}, "sites": [["Al", "4a", 0, 0, 0], ["N", "4b", 0.5, 0.5, 0.5]], "relaxed_in": "r²SCAN", "starting_structure": "a calculated one from the Materials Project"}, "values": {"refractive_index_at_long_wavelengths": 2.12, "electronic_permittivity": 4.48, "refractive_index_at_589_nm": 2.14, "abbe_number": 59, "onset_of_direct_absorption_at_1_per_μm_eV": 7.28, "onset_above_band_gap_eV": 1.2, "onset_of_direct_absorption_at_10_per_μm_eV": 8.21, "direct_absorption_at_589_nm_per_μm": 0, "efficiency_of_an_ideal_solar_cell_0.5_μm_thick_by_direct_absorption_percent": 0.0}, "measured": ["Measured on AlN (P63mc): electronic permittivity 4.6.", "Measured on AlN (phase not stated): refractive index 2.2 (single crystal, approximate, nearly constant over 400-600 nm).", "Measured on AlN (wurtzite, P63mc): refractive index 2.15 (300 K, infrared)."], "ground_state": {"method": "r²SCAN", "program": "dft", "energy_above_hull_meV_per_atom": 168, "magnetic_order": "none"}, "notes_on_the_results": {"notes": ["Every transition is moved up by 0.74 eV, which makes the least direct gap 7.27 eV, as in HSE06. The band gap in HSE06 is 6.08 eV, and without phonons nothing is absorbed between the two.", "The transition across r²SCAN's least direct gap, at Γ, is allowed: its Kane energy 2|p|²/m is 17 eV, as a mean over polarisations. That is summed over the 3 transitions within about 0.03 eV of the lowest.", "Up to 14 eV, the mean ε₂, smoothed, has peaks of 18 at 10.7 eV and 6.1 at 12.7 eV.", "The remaining notes are on the crystal's structure and ground state.", "The crystal lies 168 meV per atom above another structure of this formula, a measured one (COD 9008860) in space group P6_3mc."]}, "run_times": {"this_property": ["HSE06 single point with band energies (2 atoms, 7×7×7 k-mesh, bands at 1 k-point): 2 s on 16 vCPUs (AMD EPYC).", "r²SCAN single point with independent-particle optics, 2 runs (2 atoms, 10×10×10 k-mesh): 1 s (1 k-point for the optics, 5 empty bands) and 2 s (6 empty bands) on 4 vCPUs (AMD EPYC).", "Together these used 44 vCPU-seconds."]}}